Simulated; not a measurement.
{"material": "Pnma PdSi(011) on P-6m2 WC(10-10)", "family": "joints between two conductors", "design": {"substrate": "WC", "film": "PdSi", "fit": 1}, "method": "One abrupt interface between two stoichiometric slabs in vacuum, at 0 K, with the film strained to the substrate. Indices are on the axes of each space group's standard setting. Each crystal was relaxed beforehand in r²SCAN+rVV10 in VASP. The learned potential PET-MAD ranked its faces and endings, and with D3 chose the arrangement, and but for magnetic metals and some other magnets set the film's thinning and inner displacements and each slab's far face, which DFT holds as they are. r²SCAN+rVV10 in our DFT code (PAW, 480 eV, dipole correction) relaxed up to 6 Å on each side of the interface, and the same atoms of each slab alone, for up to three pairs of endings. The values are those of the pair with the highest work of separation less the cost of its two cuts, which is the potential's less what the bare slabs gain in DFT.", "check_against_measurements": {"summary": "The works were compared with published values for 30 pairs. The 6 pairs of solid elements, whose values rest on estimated surface energies, were 0.27 J/m² off (root mean square), but the 24 of a metal on a carbide, nitride or boride, mostly measured as liquid drops and then raised by 28% (the median by which the solid metals' calculated surface energies exceed their liquids' measured surface tensions), were 1.3 J/m² too high on average, and their differences hardly beat predicting none (1.15 against 1.26 J/m²). The work functions of 41 faces, nearly all of elements, were 0.31 eV off, and 0.11 eV too low on average. Works between other compounds, and the distance, are unchecked. About a fifth of the library was added after this comparison: most of its magnets, ordered alloys and semimetals, every crystal of over 24 atoms, and those with Pr, Nd or a noble gas.", "properties": {"work of separation": {"bar": "missed, with an error in a change of 1.18 J/m², against a bar of 0.45 and 1.44 for predicting no change", "least_change_taken_as_resolved": "1.45 J/m²"}, "contact potential": {"bar": "missed, with an error in a change of 0.41 eV, against a bar of 0.30 and 0.82 for predicting no change", "least_change_taken_as_resolved": "0.45 eV"}}}, "warnings": ["Nothing tests how far the two crystals would react in time, or whether this interface could be grown. Other faces, endings or oxygen contents can give very different values."], "substrate": {"formula": "WC", "space_group": "P-6m2", "lattice_lengths_A": [2.905, 2.905, 2.833], "face": "(10-10)", "cells_in_the_ending": 1, "outer_planes_before_relaxing": "C, W at 0.8 Å, C at 2.5 Å", "on_the_relaxed_bare_face": "each element's outermost atom lies at a depth of 0.0 Å for C and 0.6 Å for W", "bare_work_function_eV": 5.48}, "film": {"formula": "PdSi", "space_group": "Pnma", "lattice_lengths_A": [5.599, 3.411, 6.148], "face": "(011)", "cells_in_the_ending": 1, "outer_planes_before_relaxing": "Si₂, Pd₂ at 0.8 Å, Pd₂ at 1.1 Å, Si₂ at 1.9 Å", "on_the_relaxed_bare_face": "each element's outermost atom lies at a depth of 0.0 Å for Si and 0.8 Å for Pd", "note": "The lattice lengths are the unstrained crystal's, and the bare levels the strained film's.", "bare_work_function_eV": 4.77}, "fit": "2 cells of PdSi(011) on 10 of WC(10-10), with [100] along [0001], in 82.3 Å² and 164 atoms; the film is strained by +3.3% and +1.2% in the plane and −2.0% along its normal", "values": {"work_of_separation_J_per_m2": 2.65, "shortest_distance_across_A": 1.83, "contact_potential_eV": -0.7}, "standard_errors": {}, "definitions": {"work_of_separation_J_per_m2": "The energy to part the interface into two relaxed slabs, with the film still strained.", "shortest_distance_across_A": "The shortest distance between an atom of the substrate and one of the film.", "contact_potential_eV": "The film's work function less the substrate's, on the bare faces that join."}, "search": ["the learned potential PET-MAD, with D3's dispersion, relaxed 32 placings, and has a work of separation of 2.20 J/m² for this one", "WC ends, before relaxing and in one cell of its face, in C, W at 0.8 Å, C at 2.5 Å", "PdSi ends, before relaxing and in one cell of its face, in Si₂, Pd₂ at 0.8 Å, Pd₂ at 1.1 Å, Si₂ at 1.9 Å"], "other_endings": [], "bonding": "shortest distance across 1.83 Å (Si–C, the film's atom first); contacts within 1.17 times their covalent radii and 0.7 Å of both atoms' shortest: Si–C 8.5 per nm² at 1.83–2.17 Å, Pd–C 4.9 per nm² at 2.19–2.51 Å, Si–W 3.6 per nm² at 2.50–2.62 Å, Pd–W 2.4 per nm² at 3.16–3.22 Å", "structure": {"cell_A": [[5.666, 0.0, 0.0], [0.0, 14.525, 0.0], [0.0, 0.0, 35.84]], "symbols": "W C W C W C W C W C W C W C W C W C W C W C W C W C W C W C W C W C W C W C W C W C W C W C W C W C W C W C W C W C W C W C W C W C W C W C W C W C W C W C W C W C W C W C W C W C W C W C W C W C W C Si Si Pd Pd Pd Pd Si Si Si Si Pd Pd Pd Pd Si Si Si Si Pd Pd Pd Pd Si Si Si Si Pd Pd Pd Pd Si Si Si Si Pd Pd Pd Pd Si Si Si Si Pd Pd Pd Pd Si Si Si Si Pd Pd Pd Pd Si Si Si Si Pd Pd Pd Pd Si Si", "substrate_atoms": 100, "positions_from_the_learned_potential_A": [[5.66, 14.52, 6.66], [1.41, 1.45, 7.38], [5.66, 1.45, 9.09], [1.41, 14.52, 9.95], [0.0, 0.0, 11.62], [1.42, 1.45, 12.46], [0.0, 1.45, 14.15], [1.41, 0.0, 15.0], [5.66, 0.02, 16.72], [1.46, 1.48, 17.5], [5.66, 2.9, 6.66], [1.41, 4.36, 7.38], [5.66, 4.36, 9.09], [1.41, 2.9, 9.95], [0.0, 2.9, 11.62], [1.42, 4.36, 12.46], [0.0, 4.36, 14.13], [1.41, 2.92, 14.98], [0.0, 2.93, 16.71], [1.38, 4.43, 17.39], [5.66, 5.81, 6.66], [1.41, 7.26, 7.38], [5.66, 7.26, 9.09], [1.41, 5.81, 9.95], [0.0, 5.81, 11.62], [1.42, 7.26, 12.46], [0.0, 7.27, 14.13], [1.42, 5.81, 14.94], [5.65, 5.82, 16.61], [1.37, 7.2, 17.42], [5.66, 8.71, 6.66], [1.41, 10.17, 7.38], [5.66, 10.17, 9.09], [1.41, 8.71, 9.95], [0.0, 8.71, 11.62], [1.42, 10.17, 12.46], [0.0, 10.17, 14.16], [1.41, 8.7, 14.97], [5.66, 8.69, 16.72], [1.46, 10.12, 17.46], [5.66, 11.62, 6.66], [1.41, 13.07, 7.38], [5.66, 13.07, 9.09], [1.41, 11.62, 9.95], [0.0, 11.62, 11.62], [1.42, 13.07, 12.46], [0.01, 13.07, 14.16], [1.41, 11.62, 15.01], [5.66, 11.59, 16.74], [1.43, 13.08, 17.43], [2.83, 14.52, 6.66], [4.25, 1.45, 7.38], [2.83, 1.45, 9.09], [4.24, 14.52, 9.95], [2.83, 0.0, 11.62], [4.25, 1.45, 12.46], [2.83, 1.46, 14.14], [4.26, 0.0, 14.98], [2.85, 14.52, 16.64], [4.2, 1.48, 17.39], [2.83, 2.9, 6.66], [4.25, 4.36, 7.38], [2.83, 4.36, 9.09], [4.24, 2.9, 9.95], [2.83, 2.9, 11.62], [4.25, 4.36, 12.46], [2.84, 4.36, 14.12], [4.26, 2.91, 14.97], [2.84, 2.97, 16.63], [4.26, 4.36, 17.37], [2.83, 5.81, 6.66], [4.25, 7.26, 7.38], [2.83, 7.26, 9.09], [4.24, 5.81, 9.95], [2.83, 5.81, 11.62], [4.25, 7.26, 12.46], [2.83, 7.26, 14.12], [4.24, 5.81, 14.93], [2.87, 5.81, 16.65], [4.25, 7.26, 17.43], [2.83, 8.71, 6.66], [4.25, 10.17, 7.38], [2.83, 10.17, 9.09], [4.24, 8.71, 9.95], [2.83, 8.71, 11.62], [4.25, 10.17, 12.46], [2.83, 10.16, 14.15], [4.25, 8.71, 14.96], [2.84, 8.66, 16.62], [4.18, 10.11, 17.42], [2.83, 11.62, 6.66], [4.25, 13.07, 7.38], [2.83, 13.07, 9.09], [4.24, 11.62, 9.95], [2.83, 11.62, 11.62], [4.25, 13.07, 12.46], [2.83, 13.07, 14.15], [4.26, 11.61, 15.0], [2.85, 11.62, 16.68], [4.26, 13.06, 17.39], [5.48, 10.55, 29.18], [4.6, 6.92, 29.18], [0.78, 8.36, 28.49], [3.64, 4.73, 28.5], [0.72, 5.45, 28.21], [3.69, 9.08, 28.22], [1.82, 10.56, 27.7], [2.6, 6.92, 27.7], [5.45, 9.09, 26.45], [4.62, 5.46, 26.45], [0.82, 6.9, 25.73], [3.6, 10.54, 25.73], [0.79, 3.95, 25.47], [3.62, 7.58, 25.47], [1.78, 9.05, 24.73], [2.63, 5.41, 24.73], [5.48, 7.47, 23.57], [4.65, 11.09, 23.62], [0.79, 5.33, 22.79], [3.64, 8.95, 22.89], [0.8, 9.58, 22.58], [3.63, 6.01, 22.54], [1.84, 7.46, 21.75], [2.68, 11.05, 21.84], [5.28, 5.89, 20.57], [4.61, 9.5, 20.68], [0.87, 11.03, 20.17], [3.51, 7.32, 19.7], [0.7, 8.09, 19.78], [3.56, 4.2, 19.48], [1.45, 5.78, 18.87], [2.78, 9.79, 18.88], [5.48, 3.28, 29.18], [4.6, 14.18, 29.18], [0.78, 1.1, 28.49], [3.64, 11.99, 28.5], [0.72, 12.71, 28.21], [3.69, 1.82, 28.22], [1.82, 3.3, 27.7], [2.6, 14.19, 27.7], [5.45, 1.82, 26.45], [4.62, 12.72, 26.45], [0.82, 14.17, 25.73], [3.6, 3.27, 25.73], [0.79, 11.21, 25.47], [3.62, 0.32, 25.47], [1.78, 1.78, 24.73], [2.63, 12.67, 24.73], [5.45, 0.24, 23.63], [4.61, 3.89, 23.58], [0.82, 12.57, 22.93], [3.61, 1.71, 22.91], [0.78, 2.37, 22.61], [3.66, 13.21, 22.66], [1.77, 0.19, 21.97], [2.63, 3.83, 21.74], [5.51, 13.2, 20.78], [4.58, 2.3, 20.74], [0.72, 3.78, 20.18], [3.56, 0.07, 20.31], [0.79, 0.85, 19.86], [3.73, 11.84, 19.73], [1.77, 13.16, 19.21], [2.93, 1.75, 18.81]], "relaxed_positions_A": [[5.66, 14.52, 6.66], [1.41, 1.45, 7.38], [5.66, 1.45, 9.09], [1.41, 14.52, 9.95], [0.0, 0.0, 11.62], [1.42, 1.45, 12.46], [0.0, 1.45, 14.15], [1.41, 0.0, 15.0], [5.66, 0.01, 16.7], [1.44, 1.48, 17.49], [5.66, 2.9, 6.66], [1.41, 4.36, 7.38], [5.66, 4.36, 9.09], [1.41, 2.9, 9.95], [0.0, 2.9, 11.62], [1.42, 4.36, 12.46], [0.0, 4.36, 14.13], [1.4, 2.91, 14.98], [-0.01, 2.93, 16.69], [1.36, 4.45, 17.38], [5.66, 5.81, 6.66], [1.41, 7.26, 7.38], [5.66, 7.26, 9.09], [1.41, 5.81, 9.95], [0.0, 5.81, 11.62], [1.42, 7.26, 12.46], [0.0, 7.27, 14.13], [1.42, 5.82, 14.94], [5.65, 5.82, 16.58], [1.35, 7.19, 17.43], [5.66, 8.71, 6.66], [1.41, 10.17, 7.38], [5.66, 10.17, 9.09], [1.41, 8.71, 9.95], [0.0, 8.71, 11.62], [1.42, 10.17, 12.46], [-0.0, 10.17, 14.15], [1.4, 8.71, 14.98], [5.66, 8.69, 16.7], [1.46, 10.15, 17.42], [5.66, 11.62, 6.66], [1.41, 13.07, 7.38], [5.66, 13.07, 9.09], [1.41, 11.62, 9.95], [0.0, 11.62, 11.62], [1.42, 13.07, 12.46], [0.0, 13.07, 14.15], [1.41, 11.62, 15.0], [5.66, 11.61, 16.7], [1.43, 13.08, 17.4], [2.83, 14.52, 6.66], [4.25, 1.45, 7.38], [2.83, 1.45, 9.09], [4.24, 14.52, 9.95], [2.83, 0.0, 11.62], [4.25, 1.45, 12.46], [2.83, 1.45, 14.13], [4.26, 0.01, 14.97], [2.85, 14.53, 16.62], [4.17, 1.48, 17.36], [2.83, 2.9, 6.66], [4.25, 4.36, 7.38], [2.83, 4.36, 9.09], [4.24, 2.9, 9.95], [2.83, 2.9, 11.62], [4.25, 4.36, 12.46], [2.83, 4.36, 14.12], [4.25, 2.91, 14.96], [2.84, 2.97, 16.61], [4.24, 4.37, 17.32], [2.83, 5.81, 6.66], [4.25, 7.26, 7.38], [2.83, 7.26, 9.09], [4.24, 5.81, 9.95], [2.83, 5.81, 11.62], [4.25, 7.26, 12.46], [2.83, 7.26, 14.12], [4.24, 5.82, 14.92], [2.87, 5.82, 16.61], [4.23, 7.26, 17.37], [2.83, 8.71, 6.66], [4.25, 10.17, 7.38], [2.83, 10.17, 9.09], [4.24, 8.71, 9.95], [2.83, 8.71, 11.62], [4.25, 10.17, 12.46], [2.83, 10.17, 14.13], [4.25, 8.72, 14.97], [2.84, 8.68, 16.61], [4.17, 10.12, 17.37], [2.83, 11.62, 6.66], [4.25, 13.07, 7.38], [2.83, 13.07, 9.09], [4.24, 11.62, 9.95], [2.83, 11.62, 11.62], [4.25, 13.07, 12.46], [2.83, 13.07, 14.14], [4.26, 11.61, 14.98], [2.85, 11.62, 16.64], [4.26, 13.07, 17.31], [5.51, 10.55, 29.16], [4.63, 6.92, 29.15], [0.81, 8.36, 28.47], [3.67, 4.73, 28.48], [0.75, 5.45, 28.19], [3.72, 9.08, 28.2], [1.85, 10.56, 27.68], [2.63, 6.93, 27.68], [5.48, 9.09, 26.43], [4.65, 5.46, 26.43], [0.85, 6.91, 25.71], [3.63, 10.54, 25.71], [0.82, 3.95, 25.45], [3.65, 7.59, 25.45], [1.81, 9.05, 24.71], [2.66, 5.42, 24.71], [5.45, 7.45, 23.55], [4.71, 11.07, 23.58], [0.83, 5.34, 22.8], [3.64, 8.95, 22.82], [0.8, 9.54, 22.57], [3.65, 5.98, 22.48], [1.89, 7.44, 21.69], [2.64, 11.04, 21.82], [5.37, 5.87, 20.57], [4.6, 9.41, 20.56], [0.84, 10.97, 20.13], [3.61, 7.21, 19.55], [0.76, 8.08, 19.7], [3.6, 4.2, 19.41], [1.55, 5.76, 18.87], [2.67, 9.76, 18.9], [5.51, 3.29, 29.16], [4.63, 14.18, 29.15], [0.81, 1.1, 28.47], [3.67, 11.99, 28.48], [0.75, 12.71, 28.19], [3.72, 1.82, 28.2], [1.85, 3.3, 27.68], [2.63, 14.19, 27.68], [5.48, 1.83, 26.43], [4.65, 12.72, 26.43], [0.85, 14.17, 25.71], [3.63, 3.28, 25.71], [0.82, 11.22, 25.45], [3.65, 0.32, 25.45], [1.81, 1.79, 24.71], [2.66, 12.68, 24.71], [5.44, 0.22, 23.59], [4.67, 3.88, 23.56], [0.85, 12.59, 22.88], [3.63, 1.73, 22.88], [0.81, 2.34, 22.56], [3.69, 13.18, 22.61], [1.82, 0.2, 21.9], [2.63, 3.83, 21.67], [5.5, 13.16, 20.71], [4.62, 2.26, 20.68], [0.76, 3.72, 20.07], [3.58, 0.02, 20.18], [0.81, 0.83, 19.79], [3.69, 11.77, 19.75], [1.75, 13.11, 19.2], [2.92, 1.8, 18.82]], "largest_force_eV_per_A": 0.068}, "run_times": ["structure search with the learned potential PET-MAD and D3 (164 atoms): 264 s on 16 vCPUs (AMD EPYC).", "r²SCAN+rVV10 relaxation of a slab in our DFT code, 3 runs (64 to 164 atoms): 102 to 395 s each on 16 vCPUs (AMD EPYC, Intel Xeon).", "r²SCAN+rVV10 single point of a slab in our DFT code, 3 runs (64 to 164 atoms): 61 to 200 s each on 16 vCPUs (AMD EPYC, Intel Xeon)."]}